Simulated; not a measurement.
{"property": "adsorption energy", "adsorbate": "WCl5", "adsorbate_name": "tungsten pentachloride", "adsorbate_formula": "Cl5W", "surface": "bare CoSi₂(111), ending in a Si–Co–Si trilayer", "series": ["Adsorption of compounds of W on bare CoSi₂(111), ending in a Si–Co–Si trilayer, changing the ligands", "Adsorption of the compounds MCl5 on bare CoSi₂(111), ending in a Si–Co–Si trilayer, changing the central atom M", "Adsorption of WCl5 on bare silicides and aluminides, changing the compound"], "definition": "The energy of the slab with one adsorbate, less those of the relaxed clean slab and the free adsorbate, so that a negative one means binding. It has no zero-point, thermal or spin–orbit term.", "method": "Plane-wave PAW DFT, with a dipole correction and Gaussian smearing of 0.2 eV, extrapolated to none. r²SCAN+rVV10 relaxed the slabs at a cutoff of 570 eV with a shifted 3×3 mesh. rev-vdW-DF2 and vdW-DF2 each relaxed the lowest structure and its references again, with no search of its own (so a looser form may be lower in it) and with the slab scaled to its own lattice, at 510 eV (570 for vdW-DF2). The free adsorbate is in a box, at Γ with 0.01 eV of smearing. The DFT code's cutoffs are the middle of a smooth edge, and its single points have its search for lower electronic states. Its runs with the adsorbate are spin-polarised, with a free moment.", "slab": "The slab was cut from the bulk crystal, with 3 Si–Co–Si trilayers. The lowest is held at the bulk's places. Its cell has 54 Si and 27 Co, and one adsorbate on one side, which is 0.91 per nm².", "search": "The learned potential PET-MAD with D3 and another learned potential proposed poses from 208 starts and 48 further moves. DFT took a few steps in 13 trials, and went on to relax 5. The search was for the whole molecule, and didn't look for its reactions, whose products may lie much lower. Starts were put in contact, so a barrier may lie between the gas and a structure here.", "known_errors": "This sort of face wasn't checked against measurements. On others r²SCAN+rVV10 mostly bound small adsorbates too strongly, with mean errors of 23% for atoms, radicals and CO on bare metals, 31% for other molecules there and 41% on bare conducting compounds. Against the RPA on its own structures, on Cu, Ru, Mo and TiN, r²SCAN+rVV10 bound molecules more strongly by 0.42 eV on average (44%, in 38 cases), and atoms and radicals by 0.45 eV (12%, in 17). rev-vdW-DF2 did so by 21% and 13%. In 70 random cases, two searches that were at least as thorough as this one differed by over 0.05 eV in five (by up to 1.2 eV, or about 50%), and in a sixth only one of them found a minimum with the molecule whole. So a lower structure is missed in a few per cent or more. In 25 cases, 1.3 to 2 times the area moved the energy by 0.02 eV on average (1%), and 0.19 at most. On ten metallic faces two more held layers moved CO's and O's energies by 0.06 eV on average (2%), and by 0.13 at most.", "adsorption_energy_eV": {"r²SCAN+rVV10": -2.41, "rev-vdW-DF2": -2.05, "vdW-DF2": -1.02}, "agreement": "The 3 functionals agree on the sign. They span 1.39 eV, or 58% of r²SCAN+rVV10's value.", "lower_product_from_another_start": {"about": "So in r²SCAN+rVV10 the whole adsorbate is at best metastable. The barrier to this wasn't calculated and may be high, and other products may lie lower.", "binding": "It is split into Cl2W (bonded to the surface's Co and Si), 2 × Cl (bonded to the surface's Si) and Cl (bonded to the surface's Co and Si). Within the adsorbate 3 W–Cl bonds opened.", "energy_from_the_same_zero_eV": {"r²SCAN+rVV10": -4.73, "rev-vdW-DF2": -4.18, "vdW-DF2": null}, "why_null": {"vdW-DF2": "It didn't keep this form in that functional. It is split into ClW (bonded to the surface's Co and Si) and 4 × Cl (bonded to the surface's Si). Within the adsorbate 4 W–Cl bonds opened."}}, "log10_of_the_desorption_rate_per_s": {"about": "Only an estimate, which takes the binding energy for the barrier. Its prefactor of 1e16 per second is assumed, and could be off by two or three powers of ten. Each 0.1 eV of error in the energy is about another, and r²SCAN+rVV10 mostly binds too strongly, so the true rate is probably higher, and may lie outside the range. A reaction may come first.", "150 °C": {"r²SCAN+rVV10": -13, "range_over_the_functionals": [-13, 4]}, "300 °C": {"r²SCAN+rVV10": -5, "range_over_the_functionals": [-5, 7]}}, "in_r²SCAN+rVV10": {"geometry": {"about": "A bond here is a distance within 0.4 Å of the sum of two covalent radii, or 0.3 Å with H.", "binding": "Its W is bonded to 1 Co and 2 Si of the surface; 3 of its Cl are each bonded to 1 Si of the surface.", "bonds_to_the_surface": {"adsorbate W (which had bonds to 5 Cl) to surface Co": {"ang": [2.44], "bond_index_ICOBI": [0.65]}, "adsorbate Cl (which had bonds to 1 W) to surface Si": {"ang": [2.16, 2.27, 2.27], "bond_index_ICOBI": [0.65, 0.53, 0.53]}, "adsorbate W (which had bonds to 5 Cl) to surface Si": {"ang": [2.87, 2.87], "bond_index_ICOBI": [0.28, 0.27]}}, "height_of_its_lowest_W_over_the_outermost_Si_ang": 2.05, "its_most_changed_bonds_free_and_adsorbed_ang": {"W–Cl": [[2.31, 2.576], [2.225, 2.453], [2.234, 2.452], [2.237, 2.357]]}, "largest_move_in_the_slab_but_for_H_ang": {"Co": 0.25}, "shortest_distance_to_its_periodic_images_ang": 6.37}, "parts_of_the_energy_eV": {"straining_the_slab": 0.34, "straining_the_adsorbate": 2.62, "between_its_periodic_images_without_the_slab": 0.0, "joining_the_two_in_those_shapes": -5.37}, "rVV10's_term_within_the_whole_eV": -0.73, "bader_charges_e": {"net_on_the_adsorbate's_atoms": -1.3, "at_its_closest_bonds_before_and_after": {"surface Co": [-1.02, -1.07], "adsorbate W (which had bonds to 5 Cl)": [2.25, 1.71], "adsorbate Cl (which had bonds to 1 W)": [-0.49, -0.7], "surface Si": [0.41, 0.92]}}, "dipole_of_the_free_adsorbate_debye": 0.58, "work_function_clean_and_covered_eV": [5.33, 5.62], "d_band_centre_of_the_clean_site_from_the_fermi_level_eV": {"Co": -1.28}, "moments_muB": {"free_adsorbate": 1.0, "clean_slab": 0.0, "slab_with_the_adsorbate": 1.15, "of_which_on_the_adsorbate_by_hirshfeld": 1.26}, "vibrations": {"about": "Harmonic and unscaled. The slab is fixed but for atoms bonded to the adsorbate (unless 6.5 or more times as heavy as their partner), so some modes are partly the slab's. The zero-point change is with all of it fixed. The adsorbed list has only modes with over 12% of their kinetic energy on the adsorbate, so it may lack the Co–W, Si–Cl and Si–W stretching against the surface, in which mostly the slab's lighter atom moves. Modes against the surface are rough, and those under 100 cm⁻¹ aren't listed.", "free_per_cm": [420, 410, 390, 362, 335, 188, 169, 166, 143, 108], "adsorbed_per_cm": [439, 356, 353, 337, 326, 316, 301, 252, 240, 232, 221, 211, 202, 184, 170, 162, 153, 144, 125, 108, 100], "change_of_zero_point_energy_on_adsorption_eV": 0.02}, "other_relaxed_structures": [{"binding": "Its W is bonded to 1 Co and 2 Si of the surface; 3 of its Cl are each bonded to 1 Si of the surface; 1 of its Cl is bonded to 1 Co and 1 Si of the surface.", "closest_bonds": ["adsorbate W (which had bonds to 5 Cl) to surface Si, 2.50 Å", "adsorbate W (which had bonds to 5 Cl) to surface Co, 2.71 Å"], "energy_from_the_same_zero_eV": -2.37}, {"binding": "Its W is bonded to 1 Co and 2 Si of the surface; 2 of its Cl are each bonded to 1 Si of the surface; 1 of its Cl is bonded to 1 Co of the surface; 1 of its Cl is bonded to 1 Co and 1 Si of the surface.", "closest_bonds": ["adsorbate W (which had bonds to 5 Cl) to surface Co, 2.71 Å", "adsorbate W (which had bonds to 5 Cl) to surface Si, 2.57 Å"], "moment_muB": 2.05, "energy_from_the_same_zero_eV": -2.36}, {"binding": "Its W is bonded to 1 Co and 2 Si of the surface; 2 of its Cl are each bonded to 1 Si of the surface; 1 of its Cl is bonded to 1 Co and 1 Si of the surface.", "closest_bonds": ["adsorbate W (which had bonds to 5 Cl) to surface Co, 2.46 Å", "adsorbate Cl (which had bonds to 1 W) to surface Si, 2.17 Å"], "energy_from_the_same_zero_eV": -2.35}], "structure": {"about": "In Å, from the slab's nearest atom, with z along the outward normal.", "cell_ang": [[11.259, 0.0, 0.0], [-5.629, 9.75, 0.0], [0.0, 0.0, 29.0]], "adsorbate": ["W 2.23 1.29 2.01", "Cl 0.01 0.01 2.16", "Cl 1.14 3.48 2.15", "Cl 4.20 2.43 2.40", "Cl 1.85 1.08 4.32", "Cl 3.57 -0.75 2.16"], "nearest_atoms_of_the_slab": ["Si 0.00 0.00 0.00", "Si 1.90 3.33 0.02", "Si 3.83 -0.02 0.02", "Co 1.95 1.13 -0.40", "Si 5.61 3.24 -0.05", "Co 0.00 4.33 -0.78", "Co 3.75 -2.17 -0.78", "Co -1.84 1.09 -0.75", "Co 0.03 -2.14 -0.75", "Co 5.64 1.08 -0.73", "Co 3.75 4.35 -0.73", "Si 1.86 -3.27 -0.10", "Si -1.90 3.24 -0.10", "Si 3.79 2.19 -1.46"]}}, "as_the_other_functionals_relaxed_it": {"rev-vdW-DF2": {"lattice_longer_by_percent": 0.8, "bond_from_its_W_to_Co_ang": 2.45}, "vdW-DF2": {"lattice_longer_by_percent": 3.1, "binding": "Its W is bonded to 1 Co of the surface; 2 of its Cl are each bonded to 1 Si of the surface.", "bond_from_its_W_to_Co_ang": 2.49}}, "orbital_levels_from_the_vacuum_eV": {"about": "An empty level within 1.2 eV of the vacuum is left out.", "r²SCAN+rVV10": {"free_adsorbate": {"highest_filled": -5.87, "lowest_empty": -5.34}}}, "runs_below": "They are those on the slab with its adsorbate, and any that ran out of memory. The references' had like inputs, and are left out with their warnings. The first steps were stopped after six on purpose, which the DFT code can call a failure.", "run_times": ["relaxations with a learned potential, and not DFT (87 atoms): 13 s on one shared H100.", "search for poses with the learned potential PET-MAD-S 1.6.0 and D3 (87 atoms): 904 s on 16 vCPUs (AMD EPYC).", "r²SCAN+rVV10 first steps from several poses in the DFT code, 4 runs (87 atoms): 880 to 1,796 s each on 16 vCPUs (AMD EPYC, Intel Xeon).", "r²SCAN+rVV10 relaxation, 4 runs (87 atoms): 203 to 1,019 s each on 16 vCPUs (AMD EPYC, Intel Xeon).", "r²SCAN+rVV10 forces at displaced structures, for vibrations, in the DFT code (87 atoms): 5,207 s on 16 vCPUs (AMD EPYC).", "r²SCAN+rVV10 single point, 4 runs (87 atoms): 671 to 972 s each on 16 vCPUs (AMD EPYC, Intel Xeon).", "r²SCAN+rVV10 single point (87 atoms): 275 s on 8 vCPUs (AMD EPYC).", "rev-vdW-DF2 relaxation (87 atoms): 615 s on 16 vCPUs (Intel Xeon).", "rev-vdW-DF2 single point (87 atoms): 294 s on 16 vCPUs (Intel Xeon).", "vdW-DF2 relaxation (87 atoms): 1,237 s on 16 vCPUs (Intel Xeon).", "vdW-DF2 single point (87 atoms): 939 s on 16 vCPUs (Intel Xeon).", "rev-vdW-DF2 relaxation (87 atoms): 426 s on 8 vCPUs (Intel Xeon).", "rev-vdW-DF2 single point (87 atoms): 69 s on 8 vCPUs (AMD EPYC).", "vdW-DF2 relaxation (87 atoms): 441 s on 8 vCPUs (AMD EPYC).", "vdW-DF2 single point (87 atoms): 82 s on 8 vCPUs (AMD EPYC)."]}